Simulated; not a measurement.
{"formula": "MgHfZr2C", "space_group": "P4/mmm", "property": "optical response and colour of a metal", "method": {"name": "r²SCAN", "program": "dft", "known_error": "In our tests on 21 metals, its reflectance near 633 nm missed the measured one by 4 percentage points in the median, but by 19 to 28 in copper, TiN and AuAl₂, and in an earlier test by 38 in VN."}, "notes": ["The spectrum is that of independent particles, without local fields or spin–orbit coupling. The free electrons' damping isn't calculated, but taken as 0.1 eV. The transitions between bands are smeared by 0.1 eV, and their lifetimes, which would smooth peaks and dips, are left out.", "A reflectance is a flat surface's at normal incidence, and the colour is that of its mirror reflection in daylight. They and ε are means over polarisations. The film is free-standing and has that mean ε, and the sunlight is AM1.5G. The sphere is far smaller than the wavelength, and a value for a range is a mean over photon energy. The dip is the lowest clear local minimum from 390 to 750 nm, and its place is only rough.", "The lowest plasmon is taken as the first energy at which ε₁ rises through zero with an ε₂ under 2, or under 5 if that zero is sharp. The strongest peak of energy loss can lie far higher. Over 8 eV ε₁ often grazes zero, so the plasmon can be many eV wide, and another zero could have counted. Its energy hasn't been tested against measurement."], "values": {"unscreened_plasma_energy_of_free_electrons_eV": 3.79, "polarisation_of_plasmon_and_onset": "none, as they are those of the mean ε", "lowest_plasmon_eV": 15.89, "interband_onset_eV": null, "reflectance_percent": {"450 nm": 50, "550 nm": 46, "633 nm": 48, "650 nm": 50}, "permittivity_at_633_nm": {"ε1": 4.0, "ε2": 18}, "dip_in_reflectance": {"wavelength_nm": 580, "reflectance_percent": 45}, "interband_ε2": {"0.5 eV": 2.2, "0.75 eV": 7.0, "1 eV": 20, "1.25 eV": 23, "1.5 eV": 18, "2 eV": 16, "3 eV": 13, "5 eV": 6.8}, "colour_CIELAB": {"L*": 74, "a*": 0, "b*": -3, "C*": 3}, "sunlight_absorbed_by_an_opaque_piece_percent": 51, "daylight_through_a_10_nm_film_percent": 25, "width_of_hyperbolic_range_eV": 0.0, "absorption_of_a_small_sphere_in_water_um2_per_um3": {"400 to 700 nm": 14, "700 to 1350 nm": 5.0}, "mean_interband_ε2_from_800_to_2500_nm": 15}, "structure": {"cell": {"a": 4.599, "c": 4.518}, "sites": [["Mg", "1a", 0, 0, 0], ["Hf", "1c", 0.5, 0.5, 0], ["Zr", "2e", 0, 0.5, 0.5], ["C", "1d", 0.5, 0.5, 0.5]], "relaxed_in": "r²SCAN", "starting_structure": "a calculated one from the Alexandria database"}, "ground_state": {"method": "r²SCAN", "program": "dft", "energy_above_hull_meV_per_atom": 74, "magnetic_order": "none"}, "notes_on_the_results": {"notes": ["The mean ε₁ first rises through zero at 0.68 eV, but with an ε₂ of 9.4 that is too damped to count as a plasmon. The lowest zero that is sharp, or has little loss, is the plasmon at 15.89 eV. By axis, the lowest plasmons are: none under 8 eV (a zero at 0.67 eV is too damped) across c and 4.79 eV (a zero at 0.69 eV is too damped) along c.", "Up to 8 eV, the mean ε₂ of the transitions between bands has local peaks of 24 at 1.2 eV, 20 at 2.5 eV, 16 at 3.5 eV and 7.8 at 5.8 eV. It is already over 1 at 0.3 eV, the lowest energy that is looked at, so no onset is given. A clear window, in which it stays under 1 just above the plasmon, is looked for only where the plasmon lies under 5 eV.", "At 633 nm, depending on the polarisation, it reflects 49% across c and 46% along c, a contrast of 3 points.", "Between 0.5 and 5 eV, a small sphere of it in water absorbs with its most prominent peak at 4.51 eV, where its cross-section for each volume is 70 μm² per μm³ and ε is −1.0 + 5.6i. The sphere's plasmon needs ε₁ near −3.5 and a small ε₂.", "From 2.55 eV to 3.22 eV, ε₁ is negative for one polarisation and positive for another, and that is the widest of several such stretches. But to count as hyperbolic it has to be larger in size than ε₂ in both, and no such range is 0.05 eV wide. Within that stretch it comes nearest at 2.68 eV, where ε is −1.6 + 17i across c and 2.9 + 17i along c."]}, "run_times": {"this_property": ["r²SCAN single point with independent-particle optics (5 atoms, 588 k-points, 294-point k-mesh for the optics, 77 bands, k·p interpolation between the k-points): 29 s on 4 vCPUs (AMD EPYC)."]}}